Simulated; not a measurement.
{"formula": "HgZn2Te3", "space_group": "Cc", "property": "point defect", "of": {"defect": "F on Te's site", "site": ["Te", "4a", 0.1372, 0.0925, 0.3911]}, "method": {"name": "HSE06 supercell at one k-point, with the atoms held where r²SCAN+rVV10 left them after a search in PBEsol, and corrected for its size", "program": "VASP 6.6.1, with our DFT code for the band gap and the permittivities, and pydefect 0.10.1 for the correction"}, "notes": ["Charges from +1 to −3 were calculated, in a supercell of 48 atoms whose images lie 11.6 Å apart. There, at one mean-value k-point, away from Γ, VASP relaxed 23 defect structures with PBEsol, and then, with r²SCAN+rVV10, the best at each charge that the defect held. A relaxation stops, often at its first step in the second functional, once it is predicted to gain under 4 meV more in the first or 8 meV in the second, and that gain is counted. One that runs out of steps may have up to 50 meV left. The size correction (after Kumagai and Oba) uses a static permittivity of 13.3 to 13.6 by axis. Of three sites it is on the one that is lowest at a charge of +1, by 0.20 and 0.28 eV in PBEsol. Its other charges were started only there, and on another site its levels may differ.", "Only the nearest neighbours are listed, so longer bonds may be left out.", "The remaining notes are on the crystal's structure and ground state.", "Without spin–orbit coupling, a narrow gap in r²SCAN+rVV10 of a compound of Sb, Te, Hg or Tl can be too wide as well as too narrow.", "With spin–orbit coupling a gap in r²SCAN+rVV10 is usually too narrow, so it needn't be nearer the real one than the gap without."], "structure": {"cell": {"a": 7.609, "b": 13.22, "c": 7.603, "beta": 109.23}, "sites": [["Hg", "4a", 0, 0.0868, 0], ["Zn", "4a", 0.0021, 0.2538, 0.5027], ["Zn", "4a", 0.0018, 0.417, 0.0013], ["Te", "4a", 0.1088, 0.418, 0.3689], ["Te", "4a", 0.1344, 0.2604, 0.871], ["Te", "4a", 0.1372, 0.0925, 0.3911]], "relaxed_in": "r²SCAN+rVV10", "starting_structure": "a calculated one from the Alexandria database"}, "values": {"host_band_gap_eV": 1.44, "stable_charges": [1, -1], "transition_levels": [{"charges": "+1/-1", "above_valence_band_eV": 0.9, "below_conduction_band_eV": 0.54}]}, "ground_state": {"method": "r²SCAN+rVV10", "program": "our DFT code", "energy_above_hull_meV_per_atom": 4, "magnetic_order": "none"}, "notes_on_the_results": {"notes": ["VASP then ran HSE06 on five of the defect's structures and on the perfect cell, with the atoms held. Those are the states that were stable in r²SCAN or might become so, and the hybrid hasn't tested any other charge. The valence-band top is the perfect cell's highest level, moved by r²SCAN's step from its k-point to the true top, and the gap of 1.4 eV is HSE06's by our DFT code. These values leave out spin–orbit coupling, which narrows the ground state's gap by 0.26 eV.", "As the Fermi level rises through the gap, the defect's charge goes from +1 to −1. (+1/−1) lies 0.90 eV above the valence-band top and 0.54 eV below the conduction-band bottom. It takes more than one electron at once (negative U), and there the charge 0 lies 0.52 eV higher.", "Counting from the valence-band top, the study from r²SCAN+rVV10's energies, in the same gap, has (+1/−1) at 0.67 eV.", "At a charge of +1, it has 2 Zn at 2.00 Å, where Te had 2 Zn at 2.63 Å and 2 Hg at 2.82 Å (of which 2 Hg are now 3.80 to 4.03 Å away), and lies 0.8 Å off the site. At a charge of −1, it has 2 Zn at 2.00 Å, where Te had 2 Zn at 2.63 Å and 2 Hg at 2.82 Å (of which 2 Hg are now 3.09 to 3.14 Å away), and lies 1.3 Å off the site, and 2 Hg atoms have moved 0.9 Å towards the defect's site."], "on_the_method": {"known_error": "Twenty donors' levels were 0.13 eV from measured ones on average, but the eight deeper than 0.1 eV were 0.3 off and the worst 1.2."}}, "run_times": {"this_property": ["Our DFT code, r²SCAN single point, 2 runs (12 atoms): 9 s (3×3×3 k-mesh) and 48 s (5×5×5 k-mesh) on 4 vCPUs.", "Our DFT code, r²SCAN single point with band energies (12 atoms, 4×4×4 k-mesh, bands at 94 k-points): 43 s on 4 vCPUs (Intel Xeon 6975P-C).", "Our DFT code, r²SCAN single point with band energies (12 atoms, 4×4×4 k-mesh, bands at 5 k-points): 3 s on one H100 GPU.", "Our DFT code, HSE06 single point (12 atoms, 36 k-points): 3.5 min on 16 vCPUs (Intel Xeon).", "Our DFT code, r²SCAN single point with band energies (12 atoms, 4×4×4 k-mesh, bands at 4 k-points): 14 s on 4 vCPUs (AMD EPYC 9R45).", "Our DFT code, r²SCAN DFPT Γ-point phonons, permittivity and Born charges with their ground state (12 atoms, 4×4×4 k-mesh, further k-points of its own for the field's response): 18 min on 4 vCPUs (Intel Xeon 6975P-C).", "pydefect, finite-size charge corrections, 28 runs: 2 to 3 s each on 4 vCPUs, summing to 62 s.", "Its runs, timed or not, include those on the perfect crystal, and the semilocal search for the defect's structures."]}}